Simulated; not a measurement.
{"fragment": "O", "formula": "O", "face": "γ-TiAl(110)", "about": "Part of a network of reactions for the thermal atomic layer deposition of TiAl on itself. The slab was cut from the crystal at rev-vdW-DF2's lattice (a = 2.808, c = 4.064 Å), and is 8.4 Å thick, with its lowest 57% of atoms held and Al outermost. Its indices are those of the usual four-atom cell, whose a is √2 times that one. In rev-vdW-DF2 it had the lowest surface energy, by only 1 to 3%, of 8 endings of 5 low-index faces that aren't polar, each in its smallest cell, at chemical potentials midway between those of the film's equilibria with its two neighbouring solids. In rev-vdW-DF2's tests of this slab with Cl, CO and an adatom, a finer k-mesh than the energies' moved an energy of adsorption by up to 0.02 eV (1.3%), a wider cell (where the site was the same) by 0.02 eV (1.4%), and more held layers by 0.09 eV (6.0%), where the percentages are of those energies' mean size. The film is taken to be this form of the crystal, though it may grow in another, or be amorphous. The clean slab has no moment in rev-vdW-DF2, but r²SCAN+rVV10 has a magnetic state that is 5 meV an atom lower, which isn't used.", "method": "Plane-wave PAW DFT. rev-vdW-DF2 made the structures and vibrations, from starts that learned potentials proposed, and r²SCAN+rVV10, optB88-vdW and RPBE are single points on those structures. optB88-vdW is close kin to rev-vdW-DF2, so their agreement shows little, and RPBE has no dispersion, so it binds large fragments too weakly. A star marks what is adsorbed. Each fragment is alone in its cell on a clean face, where a film that grows is crowded and rough. Energies are electronic, with no zero-point energy unless they say so. The slab is Al48Ti36, with its lowest 48 atoms held, in a cell of 1.37 nm² by 22.5 Å, with a dipole correction. Its k-mesh is 2×2 shifted for structures and 3×3 for energies, which are extrapolated from a Gaussian smearing of 0.2 eV. Each energy had a search for lower electronic states. rev-vdW-DF2's also tested for a magnet, and the other methods have spin only where it found one. Free molecules and solids were relaxed in rev-vdW-DF2 too, in cells and meshes of their own, and each method has one cutoff for them and the slab. Atoms count as bonded within 1.22 times the sum of their covalent radii plus 0.1 Å, and hollows of different stacking aren't told apart. Wavenumbers are with the slab held still, so by the reduced mass the stretch of a bond to one of its atoms is too low, by up to about half where that atom is much the lighter.", "search": "The learned potential PET-MAD relaxed 32 starts, which were made by docking it at random sites. Another learned potential relaxed 48 more starts. DFT relaxed 2 of the proposed structures.", "known_errors": ["Against 9 binding energies of H, O and small molecules on Ru, Rh and Ir, derived from measurements, the mean absolute error was 0.33 eV (29% of the mean size) in rev-vdW-DF2, 0.49 (43%) in r²SCAN+rVV10, 0.33 (29%) in optB88-vdW and 0.29 (25%) in RPBE. In rev-vdW-DF2, all of them were too strong. RPBE's error is mostly that of NH₃ and two alkanes, which it binds too weakly or not at all. In rev-vdW-DF2, 7 differences between them of over 0.2 eV (0.61 on average) were 25% off, and 100% had the right sign. So rev-vdW-DF2 missed our pass mark (0.2 eV and 25%, with differences under 50% off and 85% right in sign). Trends between faces are barely tested. No measured case had a halogen, a precursor or a large ligand, or was on Mo or a compound.", "A random 75 early fragments were searched again, about three times as hard and from another seed. In rev-vdW-DF2 that found a state over 0.1 eV lower (3% of a mean formation energy) in 6 of them, by at most 0.8 eV. The larger ones among them had had about 50 to 65 starts on PET-MAD, where later ones have 112."], "formation_energy_eV": {"reaction": "H2O(g) → O* + H2(g)", "rev-vdW-DF2": -2.06, "r²SCAN+rVV10": -2.08, "optB88-vdW": -2.23, "RPBE": -1.49, "range": "0.74 eV, 38% of their mean size (0.17 eV without RPBE)", "signs": "agree"}, "in_rev-vdW-DF2": {"bonded": "O to 2 Al and 2 Ti", "bonds_to_the_slab_Å": {"O1–Al(s)": [1.94, 1.94], "O1–Ti(s)": [2.07, 2.07]}, "bader_charge_e": -1.62, "work_function_eV": {"clean": 4.29, "with_it": 4.23}, "d_band_centre_of_the_bonded_atoms_when_clean_eV": 1.13, "largest_move_of_a_slab_atom_Å": 0.15, "wavenumbers_cm-1": "334 346 405", "poses_and_their_eV_above_it_on_the_structures_mesh": [["O to 2 Al and 2 Ti", 0.0], ["O to 2 Al and 1 Ti", 0.33]], "structure_Å": "O1 0.00 0.00 0.05; Ti(s) 0.00 1.47 -1.40; Ti(s) 0.00 -1.47 -1.40; Al(s) 1.94 -0.01 0.12; Al(s) -1.94 0.01 0.12"}, "run_times": ["a search for a fragment's poses with the learned potential PET-MAD (85 atoms): 58 s on 16 vCPUs (AMD EPYC).", "relaxations with a learned potential, and not DFT (85 atoms): 4 s on one shared H100.", "rev-vdW-DF2 relaxation of a slab, 3 runs (84 to 85 atoms): 24 to 91 s each on 16 vCPUs (AMD EPYC, Intel Xeon).", "rev-vdW-DF2 single point on a slab, with a search for lower electronic states, 3 runs (84 to 85 atoms): 16 to 269 s each on 16 vCPUs (AMD EPYC).", "r²SCAN+rVV10 single point on a slab, with a search for lower electronic states, 2 runs (84 to 85 atoms): 80 to 115 s each on 16 vCPUs (AMD EPYC).", "optB88-vdW single point on a slab, with a search for lower electronic states, 2 runs (84 to 85 atoms): 35 to 85 s each on 16 vCPUs (AMD EPYC, Intel Xeon).", "RPBE single point on a slab, with a search for lower electronic states, 2 runs (84 to 85 atoms): 23 to 24 s each on 16 vCPUs (AMD EPYC).", "rev-vdW-DF2 force constants of an adsorbate by finite differences in the DFT code (85 atoms): 176 s on 16 vCPUs (Intel Xeon)."]}